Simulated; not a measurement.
{"formula": "La5Ga2Si", "space_group": "I4/mcm", "property": "relaxed structure and formation energy", "method": {"name": "r²SCAN", "program": "dft", "known_error": "On alloys and other crystals with few anions or none in our tests, it missed measured formation enthalpies by 0.05 eV per atom and volumes by 1.5% on average. Its competing phases and elements may have used any of our builds. Put on one zero, their energies agreed within 0.13 meV per atom in nine of ten, but about one magnetic run in fifty ended in another state."}, "notes": ["A learned potential took the relaxation's first steps, and DFT finished it. No distortion of lower symmetry was looked for, except any that an order of spins or orbitals brings, so the crystal may be unstable against one.", "The hull is built from a list of measured and predicted phases of these elements, in the same method. Most of those were relaxed by a learned potential and then loosely by DFT, which in a few left the potential's cell as it was.", "The states at the Fermi level are averaged over about 0.1 eV.", "A label such as La1 counts that element's sites, in the structure's order.", "The formation energy is relative to double hcp La, α-Ga and diamond Si.", "Our list of phases has no other structure of this formula, so none was compared.", "r²SCAN can give a metal moments that are too large, or that the real one lacks, and can choose the wrong order."], "values": {"formation_energy_eV_per_atom": -0.58, "energy_above_hull_meV_per_atom": 17, "cohesive_energy_eV_per_atom": 4.33, "band_gap_eV": 0.0, "states_at_fermi_level_per_eV_per_atom": 0.82, "unenhanced_sommerfeld_coefficient_mJ_per_K2_per_mol_of_atoms": 1.93, "density_g_per_cm3": 6.12, "volume_Å3_per_atom": 29.26, "magnetic_order": "ferromagnetic", "kind_of_order_is_decided_in_this_method": true, "net_moment_μB_per_formula_unit": 0.4, "dimensions_of_bonding": 3, "is_polar": false, "nearest_neighbours_Å": {"Ga–Ga": 2.76, "La–Ga": 3.19, "La–Si": 3.35}, "neighbours": {"La1": "4 Ga at 3.31 Å, 2 Si at 3.41 Å and 8 La at 3.69 Å", "La2": "3 Ga (1 at 3.19 and 2 at 3.21 Å), 5 La (1 at 3.24, 2 at 3.69 and 2 at 3.96 Å) and 2 Si at 3.35 Å", "Ga": "1 Ga at 2.76 Å and 8 La (2 at 3.19, 4 at 3.21 and 2 at 3.31 Å)", "Si": "10 La (8 at 3.35 and 2 at 3.41 Å)"}, "lowest_mixture_of_other_formulas": [{"formula": "La5Ga3", "space_group": "P4/ncc", "share_of_atoms": 0.667, "formation_energy_eV_per_atom": -0.557, "structure_is_from": "the Materials Project"}, {"formula": "La5Si3", "space_group": "I4/mcm", "share_of_atoms": 0.333, "formation_energy_eV_per_atom": -0.676, "structure_is_from": "the Materials Project"}], "energy_above_that_mixture_meV_per_atom": 17}, "structure": {"cell": {"a": 8.288, "c": 13.63}, "sites": [["La", "4c", 0, 0, 0], ["La", "16l", 0.1742, 0.6742, 0.1506], ["Ga", "8h", 0.3821, 0.8821, 0], ["Si", "4a", 0, 0, 0.25]], "relaxed_in": "r²SCAN", "before_relaxation": {"source": "a calculated one from the Alexandria database", "space_group": "I4/mcm", "cell": {"a": 8.082, "c": 14.163}, "sites": [["La", "4c", 0, 0, 0], ["La", "16l", 0.1761, 0.6761, 0.1527], ["Ga", "8h", 0.3838, 0.8838, 0], ["Si", "4a", 0, 0, 0.25]]}}, "notes_on_the_results": {"notes": ["The relaxed crystal is itself among the listed phases, one from Alexandria."]}, "run_times": {"relaxation_and_ground_state": ["The learned potential PET-MAD, first guess at the structure, which DFT may not use (16 atoms): 16 s on 4 vCPUs (AMD EPYC).", "r²SCAN single point, 3 runs (16 atoms): from 20 s (5×5×5 k-mesh, light settings) to 42 s (3×3×3 k-mesh, spin-polarised) on 4 vCPUs (AMD EPYC), summing to 95 s.", "r²SCAN single point, 9 runs (spin-polarised): from 19 s (16 atoms, 128 k-points, light settings) to 2.2 min (32 atoms, 64 k-points, light settings) on 16 vCPUs (AMD EPYC), summing to 7.7 min.", "r²SCAN relaxation, 2 runs (16 atoms, 5×5×5 k-mesh): 30 s (10 steps) and 58 s (spin-polarised, 6 steps) on 16 vCPUs (AMD EPYC).", "r²SCAN single point with band energies (16 atoms, 200 k-points, bands at 61 k-points, spin-polarised): 55 s on 16 vCPUs (AMD EPYC).", "Together these used 2.8 vCPU-hours."]}}